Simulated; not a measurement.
{"formula": "Co2(OH)3Br", "space_group": "C2/m", "property": "lattice thermal conductivity", "of": {"temperature_K": 600}, "method": {"name": "the phonons' Boltzmann equation with three-phonon, four-phonon and isotope scattering but none by spins, and wave-like tunnelling between branches, on forces from r²SCAN+U", "program": "The DFT code, phono3py 4.13 and FourPhonon 1.3, with our own scripts for the force constants", "known_error": "In our tests near 300 K, some in PBEsol, crystals that were too anharmonic for this method or had imaginary modes came out at 0.3 to 4 times the measured value."}, "notes": ["The crystal is taken as perfectly ordered, and any mixing of its elements on one kind of site, as in a solid solution, would usually lower the conductivity, and greatly if their masses differ widely.", "The forces are those of the ferrimagnetic state that was calculated, at 0 K. Heat that the spins carry is left out, and so is their scattering of phonons. That scattering would lower the lattice's part, above all where the spins are disordered. In our test at 300 K, MnF₂, MnO and MnTe, and NiO and Fe₂O₃ with a U, came out at 0.7 to 1.4 times their measured conductivities, but Cr₂O₃ at 3.4 times.", "An element's sites are numbered in the order in which the structure lists them.", "Wavevectors q are in the reciprocal axes of the conventional cell.", "The remaining notes are on the crystal's structure and ground state.", "In our tests on oxides, the gap in r²SCAN with a U missed measured ones by 0.5 eV on average, and was about as often too wide as too narrow.", "r²SCAN+U can choose the wrong magnetic order, or give one to a crystal that really has none.", "With a U, an order of the d orbitals can distort a crystal far more than it really does."], "caution": "Some of these results are doubtful; see the notes after them.", "values": {"conductivity_W_per_m_K": null}, "structure": {"cell": {"a": 10.522, "b": 7.024, "c": 6.313, "beta": 117.56}, "sites": [["Co", "2a", 0, 0, 0], ["Co", "2c", 0, 0, 0.5], ["Co", "4e", 0.25, 0.25, 0], ["O", "4i", 0.2303, 0, 0.1526], ["O", "8j", 0.037, 0.1907, 0.7726], ["H", "4i", 0.2727, 0, 0.3249], ["H", "8j", 0.0279, 0.2978, 0.2709], ["Br", "4i", 0.2898, 0, 0.7078]], "relaxed_in": "r²SCAN+U (U = 2.3 eV on Co)", "starting_structure": "a calculated one from the Materials Cloud three-dimensional crystals database, as copied in the data set Massive Atomic Diversity"}, "ground_state": {"method": "r²SCAN+U", "program": "dft", "energy_above_hull_meV_per_atom": 0, "magnetic_order": "ferrimagnetic", "kind_of_order_is_decided_in_this_method": false}, "notes_on_the_results": {"notes": ["Those differ slightly, which adds to the error of any difference between the runs, and can by itself fail a check.", "The conductivity isn't settled, since the calculation gives its phonons a mean width of 22.8% of their frequencies, counting none as over 100%, which is too wide for the method, whose limit is 8%. That width may be the method's error, since the crystal has stiff bonds, with phonons up to 3718 cm⁻¹, and where such bonds swing, as in a molecular ion, this method can overstate four-phonon scattering. Without four-phonon scattering, whose calculated rates are unsure once they are so high, the mean width would be 4.0%. The fitted force constants give no imaginary phonon.", "The solution itself came to 2.56 W/(m K), as a mean over directions. That and the figures below may be far off, and count as no values. In our tests, crystals that were too anharmonic mostly came out at 0.4 to 0.9 times their measured conductivities, but CuI at 4 times. The force constants were fitted to the forces in 78 randomly displaced supercells, with Born charges found by perturbation theory with PBEsol+U, on the crystal as relaxed in that, with a U of 3.32 eV on Co.", "By direction, the solution came to 2.77 W/(m K) along a, 2.42 along b and 2.62 along c, and its principal values are 2.42, 2.46 and 2.79. The lowest lies along b.", "The heat capacity is 2.92 MJ/(m³ K). In displacements as large as classical thermal motion's, the cubic forces are 27% of the harmonic ones. The strongest bonds set that figure, which says little of a loosely held atom. Over all the modes, most of which carry little heat, the phonons' widths are on average 22.8% of their frequencies, and would be 4.0% without four-phonon scattering. Four-phonon collisions make 23% of the scattering of those that carry the heat.", "Half of the heat is carried by phonons below 55 cm⁻¹, and nine tenths below 116, in a spectrum that reaches 3718 and whose widest gap runs from 863 to 3678. Half is carried by free paths of over 11 nm, in modes that hold 0.94% of the heat capacity. Half is carried by phonons that are faster than 2.6 km/s, and half by those that live longer than 3.8 ps. These medians follow whichever modes still carry the heat, so more scattering can raise them.", "By frequency, in steps of 25 cm⁻¹ from zero, the shares of the heat are 15, 28, 30, 13, 5, 1, 1, 1, 1 and 1%, with 4% above 250. By branch, counted from the lowest at each wavevector, the first 6 carry 27, 30, 23, 2, 3 and 2%, and the other 48 together 13%.", "These are the 8 modes with the largest shares of the heat on this mesh of 490 wavevectors, each with its number of equivalent wavevectors, its frequency, speed and lifetime, and their joint share: branch 3 at q = (0, 1/7, 0), ×2, 32 cm⁻¹, 4.5 km/s, 16 ps, 2.8%; branch 1 at q = (1/5, 0, 0), ×2, 18 cm⁻¹, 2.9 km/s, 36 ps, 2.6%; branch 3 at q = (1/5, 1/7, 0), ×4, 52 cm⁻¹, 4.9 km/s, 5.6 ps, 2.0%; branch 3 at q = (1/5, 0, −1/7), ×2, 41 cm⁻¹, 4.9 km/s, 8.7 ps, 2.0%; branch 2 at q = (0, 1/7, 0), ×2, 22 cm⁻¹, 3.2 km/s, 19 ps, 1.6%; branch 3 at q = (0, 0, 1/7), ×2, 44 cm⁻¹, 5.0 km/s, 6.7 ps, 1.6%; branch 2 at q = (1/5, 0, 0), ×2, 22 cm⁻¹, 3.1 km/s, 19 ps, 1.6%; branch 1 at q = (1/5, 1/7, −1/7), ×4, 24 cm⁻¹, 2.3 km/s, 19 ps, 1.5%. The modes nearest Γ also stand for the longer waves that the mesh misses, so their shares, and those of the lowest frequencies, depend on the mesh. The four-phonon rates are sampled at random, so the lifetime and share of a mode that is scattered mostly that way can be far off.", "It would be 24% higher without four-phonon scattering, the same with one isotope of each element, and the same by relaxation times. Tunnelling between modes gives 35% of it, or 0.90 W/(m K), which is left out of the shares of the heat above. Our own correction for the longest sound waves, which phono3py's mesh samples poorly, gives 8% of the conductivity. In grains of 100 nm, whose walls scatter every phonon, it is 2.29 W/(m K), or 89% as much. That includes 0.90 W/(m K) of tunnelling, which was calculated again with the walls' scattering added to the modes' widths. Of the heat in those grains, tunnelling aside, half is carried below 60 cm⁻¹ and nine tenths below 136, and the lowest three branches carry 77%. With tunnelling, the conductivity within such a grain is 2.48 W/(m K) along a, 2.16 along b and 2.36 along c. Tunnelling isn't calculated again for the mean values without four-phonon scattering and with one isotope of each element, but is held at 0.90 W/(m K).", "By the fitted force constants, the lowest optical mode at Γ is 83 cm⁻¹, with 57% of its kinetic energy on Co (29% on Co1 and 18% on Co2), 29% on Br and 12% on O; and the lowest mode of the waves that double the cell, at q = (0, 0, 1/2), is 41 cm⁻¹, moving the atoms mostly along b, with 51% of its kinetic energy on Co (35% on Co3 and 16% on Co1), 28% on Br and 20% on O. A mode can be low because its atoms are heavy, so these shares needn't show which atom is held most loosely.", "At 600 K its phonons are strongly damped. Heat then also shifts their frequencies, which is left out, and can change the value by a third or more. The widths and the four-phonon share may be too high, and the conductivity too low, since the crystal has stiff bonds, with phonons up to 3718 cm⁻¹, and where such bonds swing, as in a molecular ion, this method can overstate four-phonon scattering. Hydrogen's zero-point motion is large, and its effect on the force constants is left out. In our test, r²SCAN gave LiH 1.5 times its measured conductivity, and NaH 3 times a pressed pellet's.", "A separate calculation of its harmonic spectrum, by frozen waves, found no imaginary mode at its own wavevectors.", "The remaining notes are on the crystal's structure and ground state.", "The crystal's structure is within 0.1 Å of space group R-3m.", "The crystal's relaxation began in space group R-3m with 18 atoms in the primitive cell, and didn't keep that symmetry.", "The magnetic order is undecided, since the lowest states are too close to rank with confidence.", "The gap depends on the order: in r²SCAN+U and on the same k-points, another state, with opposed spins and no net moment, has a gap that is 0.24 eV wider."]}, "run_times": {"this_property": ["Drawing of randomly displaced supercells: 2 s on 4 vCPUs (AMD EPYC).", "r²SCAN+U single point, 77 runs (spin-polarised): from 17 s (54 atoms, 4 k-points) to 4.4 min (90 atoms, 4 k-points) on 16 vCPUs (AMD EPYC), summing to 97 min.", "r²SCAN+U single point, 3 runs (72 atoms, 2 k-points, spin-polarised): 68 s to 3.1 min each on 4 vCPUs (AMD EPYC), summing to 5.6 min.", "r²SCAN+U single point (72 atoms, 2×2×2 k-mesh, spin-polarised): 25 min on 16 vCPUs (AMD EPYC).", "r²SCAN+U single point (72 atoms, 2 k-points, spin-polarised): 6.6 min on 4 vCPUs (AMD EPYC).", "PBEsol+U single point, 4 runs (18 atoms, spin-polarised): from 7 s (24 k-points, light settings) to 14 s (48 k-points) on 4 vCPUs (AMD EPYC), summing to 39 s.", "PBEsol+U single point (18 atoms, 189 k-points, spin-polarised): 17 s on 16 vCPUs (AMD EPYC).", "PBEsol+U search for the lowest filling of the orbitals, 2 runs (18 atoms, spin-polarised, light settings): 8 s (16 k-points) and 23 s (12 k-points) on 4 vCPUs (AMD EPYC).", "PBEsol+U relaxation (18 atoms, 48 k-points, spin-polarised, 6 steps): 14 s on 16 vCPUs (AMD EPYC).", "PBEsol+U single point with band energies, 2 runs (18 atoms, 189 k-points, spin-polarised): 15 s (bands at 21 k-points) and 17 s (bands at 98 k-points) on 16 vCPUs (AMD EPYC).", "PBEsol+U DFPT permittivity and Born charges with their ground state (18 atoms, 80 k-points, further k-points of its own for the field's response, spin-polarised): 1.7 min on 16 vCPUs (AMD EPYC).", "phono3py and FourPhonon, phonon Boltzmann transport with three-phonon scattering and randomly sampled four-phonon processes, after a fit of force constants to given forces (18 atoms, 490 three-phonon q-points): 6.8 min on 16 vCPUs (Intel Xeon).", "Together these used 36 vCPU-hours."]}}